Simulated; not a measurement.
{"formula": "Cu2AuSnSe4", "space_group": "I-42m", "property": "optical response and colour of a metal", "method": {"name": "r²SCAN", "program": "dft", "known_error": "In our tests on 21 metals, its reflectance near 633 nm missed the measured one by 4 percentage points in the median, but by 19 to 28 in copper, TiN and AuAl₂, and in an earlier test by 38 in VN."}, "notes": ["The spectrum is that of independent particles, without local fields or spin–orbit coupling. The free electrons' damping isn't calculated, but taken as 0.1 eV. The transitions between bands are smeared by 0.1 eV, and their lifetimes, which would smooth peaks and dips, are left out.", "A reflectance is a flat surface's at normal incidence, and the colour is that of its mirror reflection in daylight. They and ε are means over polarisations. The film is free-standing and has that mean ε, and the sunlight is AM1.5G. The sphere is far smaller than the wavelength, and a value for a range is a mean over photon energy. The dip is the lowest clear local minimum from 390 to 750 nm, and its place is only rough.", "r²SCAN puts the filled d bands of Cu too high, so any transitions from them begin too low, in a true metal by some tenths of an eV.", "The lowest plasmon is taken as the first energy at which ε₁ rises through zero with an ε₂ under 2, or under 5 if that zero is sharp. The strongest peak of energy loss can lie far higher. Over 8 eV ε₁ often grazes zero, so the plasmon can be many eV wide, and another zero could have counted. Its energy hasn't been tested against measurement."], "values": {"unscreened_plasma_energy_of_free_electrons_eV": 2.79, "polarisation_of_plasmon_and_onset": "none, as they are those of the mean ε", "lowest_plasmon_eV": 14.86, "interband_onset_eV": null, "reflectance_percent": {"450 nm": 24, "550 nm": 22, "633 nm": 24, "650 nm": 26}, "permittivity_at_633_nm": {"ε1": 3.0, "ε2": 5.0}, "dip_in_reflectance": {"wavelength_nm": 560, "reflectance_percent": 21}, "interband_ε2": {"0.5 eV": 11, "0.75 eV": 15, "1 eV": 5.8, "1.25 eV": 4.7, "1.5 eV": 7.9, "2 eV": 4.7, "3 eV": 5.9, "5 eV": 7.9}, "colour_CIELAB": {"L*": 54, "a*": 4, "b*": -4, "C*": 6}, "sunlight_absorbed_by_an_opaque_piece_percent": 68, "daylight_through_a_10_nm_film_percent": 63, "width_of_hyperbolic_range_eV": 0.0, "absorption_of_a_small_sphere_in_water_um2_per_um3": {"400 to 700 nm": 13, "700 to 1350 nm": 12}, "mean_interband_ε2_from_800_to_2500_nm": 8.8}, "structure": {"cell": {"a": 5.764, "c": 11.415}, "sites": [["Cu", "4d", 0, 0.5, 0.25], ["Au", "2a", 0, 0, 0], ["Sn", "2b", 0, 0, 0.5], ["Se", "8i", 0.2489, 0.2489, 0.1388]], "relaxed_in": "r²SCAN", "starting_structure": "a calculated one from the Alexandria database"}, "ground_state": {"method": "r²SCAN", "program": "dft", "energy_above_hull_meV_per_atom": 55, "magnetic_order": "none"}, "notes_on_the_results": {"notes": ["The mean ε₁ first rises through zero at 1.09 eV, but with an ε₂ of 5.2 that is too damped to count as a plasmon. The lowest zero that is sharp, or has little loss, is the plasmon at 14.86 eV.", "Up to 8 eV, the mean ε₂ of the transitions between bands has local peaks of 16 at 0.7 eV, 7.7 at 1.5 eV, 8.7 at 4.1 eV and 8.0 at 6.9 eV. It is already over 1 at 0.3 eV, the lowest energy that is looked at, so no onset is given. A clear window, in which it stays under 1 just above the plasmon, is looked for only where the plasmon lies under 5 eV.", "At 633 nm, depending on the polarisation, it reflects 23% across c and 26% along c, a contrast of 2 points by the unrounded values.", "Between 0.5 and 5 eV, a small sphere of it in water absorbs with its most prominent peak at 1.04 eV, where its cross-section for each volume is 17 μm² per μm³ and ε is −2.0 + 5.7i for the polarisation that absorbs most. By 5 eV that cross-section has risen further, to 38. The sphere's plasmon needs ε₁ near −3.5 and a small ε₂.", "From 6.99 eV to 7.49 eV, ε₁ is negative for one polarisation and positive for another. But to count as hyperbolic it has to be larger in size than ε₂ in both, and no such range is 0.05 eV wide. Within that stretch it comes nearest at 7.26 eV, where ε is 1.1 + 6.8i across c and −1.2 + 7.2i along c."]}, "run_times": {"this_property": ["r²SCAN single point with independent-particle optics (8 atoms, 392 k-points, 196-point k-mesh for the optics, 122 bands, k·p interpolation between the k-points): 73 s on 4 vCPUs (AMD EPYC)."]}}